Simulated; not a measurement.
{"formula": "C21H25NO6", "space_group": "P1", "property": "spin–orbit splittings at the band edges", "method": {"name": "r²SCAN with spin–orbit coupling", "program": "dft", "known_error": "In our tests on 11 semiconductors with no atom heavier than tellurium, r²SCAN's split-off energies were typically 5% under the measured ones (in Carrier and Wei, arXiv:cond-mat/0403409), while its gaps are usually too narrow, and its spin splittings have had only one test against measurement (Sakano et al., arXiv:1205.3005)."}, "notes": ["The bands, and so the gap, were made self-consistent with spin–orbit coupling, with no atom moved.", "Coordinates of k are in the reciprocal axes of the conventional cell.", "The remaining notes are on the crystal's structure and ground state.", "In a crystal of molecules, the gap in r²SCAN+rVV10 was typically 35 to 45% narrower than by G₀W₀ in our tests."], "values": {"r²SCAN_gap_without_the_coupling_eV": 3.51, "r²SCAN_gap_with_the_coupling_eV": 3.51, "valence_top_at": "zone-boundary point k = (0.5, 0.5, 0.5)", "conduction_bottom_at": "zone-boundary point k = (0.5, 0.5, 0.5)", "valence_spin_splitting_meV": 0, "valence_spin_splitting_coefficient_α_eV_Å": "under 0.05", "conduction_spin_splitting_meV": 0, "conduction_spin_splitting_coefficient_α_eV_Å": "under 0.05"}, "structure": {"cell": {"a": 5.147, "b": 9.747, "c": 10.581, "alpha": 65.16, "beta": 84.31, "gamma": 80.94}, "sites": [["C", "1a", 0, 0, 0], ["C", "1a", 0.0052, 0.6117, 0.2747], ["C", "1a", 0.0286, 0.8473, 0.11], ["C", "1a", 0.1115, 0.6116, 0.6708], ["C", "1a", 0.1749, 0.2396, 0.2575], ["C", "1a", 0.2268, 0.6642, 0.289], ["C", "1a", 0.2551, 0.9617, 0.4242], ["C", "1a", 0.3783, 0.1055, 0.3351], ["C", "1a", 0.4182, 0.1784, 0.5266], ["C", "1a", 0.4265, 0.4168, 0.6508], ["C", "1a", 0.4551, 0.6628, 0.9381], ["C", "1a", 0.5067, 0.2452, 0.7118], ["C", "1a", 0.5006, 0.7816, 0.8099], ["C", "1a", 0.5831, 0.0756, 0.2331], ["C", "1a", 0.6302, 0.529, 0.9818], ["C", "1a", 0.7174, 0.2074, 0.8172], ["C", "1a", 0.7154, 0.7642, 0.7248], ["C", "1a", 0.7874, 0.037, 0.8983], ["C", "1a", 0.8455, 0.5114, 0.8972], ["C", "1a", 0.878, 0.7298, 0.1582], ["C", "1a", 0.8868, 0.6282, 0.7668], ["H", "1a", 0.0016, 0.2476, 0.323], ["H", "1a", 0.048, 0.6569, 0.5636], ["H", "1a", 0.1154, 0.2239, 0.1687], ["H", "1a", 0.1219, 0.9777, 0.505], ["H", "1a", 0.1439, 0.9339, 0.3575], ["H", "1a", 0.2736, 0.6707, 0.6727], ["H", "1a", 0.2599, 0.3464, 0.2176], ["H", "1a", 0.2834, 0.6738, 1.0028], ["H", "1a", 0.3825, 0.6165, 0.3624], ["H", "1a", 0.334, 0.191, 0.7653], ["H", "1a", 0.4075, 0.866, 0.4718], ["H", "1a", 0.3663, 0.8872, 0.7747], ["H", "1a", 0.4867, 0.0441, 0.1637], ["H", "1a", 0.5988, 0.4371, 0.0826], ["H", "1a", 0.6131, 0.9842, 0.9532], ["H", "1a", 0.641, 0.2589, 0.8897], ["H", "1a", 0.6784, 0.1768, 0.1708], ["H", "1a", 0.7337, 0.9825, 0.2888], ["H", "1a", 0.6979, 0.7295, 0.1145], ["H", "1a", 0.7901, 0.1945, 0.5707], ["H", "1a", 0.7469, 0.8562, 0.6237], ["H", "1a", 0.8597, 0.9816, 0.8278], ["H", "1a", 0.8915, 0.2607, 0.7639], ["H", "1a", 0.9418, 0.503, 0.3415], ["H", "1a", 0.9786, 0.4058, 0.9306], ["O", "1a", 0.1455, 0.0926, 0.9905], ["O", "1a", 0.1799, 0.1946, 0.551], ["O", "1a", 0.2068, 0.4521, 0.7148], ["O", "1a", 0.2432, 0.8066, 0.1908], ["O", "1a", 0.5486, 0.5091, 0.5593], ["O", "1a", 0.5362, 0.1419, 0.424], ["N", "1a", 0.598, 0.1933, 0.6038]], "relaxed_in": "r²SCAN+rVV10", "starting_structure": "a measured one from the Crystallography Open Database"}, "ground_state": {"method": "r²SCAN+rVV10", "program": "dft", "energy_above_hull_meV_per_atom": 178, "magnetic_order": "none"}, "notes_on_the_results": {"notes": ["Without the coupling, neither edge is a threefold level that lies clear of the other bands, so no split-off energy is given.", "Spins at the valence edge: the band's two branches lie within 1 meV of each other. Near the zone-boundary point k = (0.5, 0.5, 0.5) they have no splitting that is linear in k, or one with a coefficient under 0.05 eV Å.", "Spins at the conduction edge: the band's two branches lie within 1 meV of each other. Near the zone-boundary point k = (0.5, 0.5, 0.5) they have no splitting that is linear in k, or one with a coefficient under 0.05 eV Å.", "The remaining notes are on the crystal's structure and ground state.", "Its volume ends 6% smaller than in the measured structure from which it began. The calculation leaves out thermal and zero-point expansion."]}, "run_times": {"this_property": ["r²SCAN single point, 2 runs (53 atoms): 15 s (24 k-points) and 28 s (96 k-points) on 16 vCPUs (AMD EPYC).", "r²SCAN single point with band energies, 2 runs (53 atoms, 24 k-points): 14 s (bands at 15 k-points) and 31 s (bands at 69 k-points) on 16 vCPUs (AMD EPYC).", "r²SCAN+SOC single point with band energies (53 atoms, 24 k-points, with a search for the band edges over many further k-points): 1.8 min on 16 vCPUs (AMD EPYC).", "Together these used 53 vCPU-minutes."]}}